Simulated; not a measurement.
{"formula": "Ag2CdZn3Ga2S8", "space_group": "P1", "property": "Bader charges", "method": {"name": "r²SCAN, with Bader's analysis of the density", "program": "our DFT code", "known_error": "In our tests on over 100 crystals, our DFT code's and VASP's mean charges of an element differed by 0.01 e in the median, and by about 0.3 e at most, in perchlorates, where our DFT code's match a calculation with all the electrons."}, "notes": ["A Bader charge is not an oxidation state: in a salt it's usually smaller, and in an alloy it also counts how the atoms share the space.", "Our own script averages the atoms' charges, and gives any maximum of the density on a bond between two like atoms of a non-metal or metalloid to those atoms.", "The remaining notes are on the crystal's structure and ground state.", "r²SCAN puts Cu's and Ag's filled d levels too high, so such a compound's gap is typically 0.6 to 1.1 eV too narrow, and can close."], "structure": {"cell": {"a": 6.422, "b": 6.682, "c": 7.917, "alpha": 90.14, "beta": 90.05, "gamma": 89.85}, "sites": [["Ag", "1a", 0, 0, 0], ["Ag", "1a", 0.488, 0.3205, 0.5145], ["Cd", "1a", 0.9904, 0.5001, 0.2603], ["Zn", "1a", 0.4888, 0.8415, 0.2555], ["Zn", "1a", 0.4868, 0.8332, 0.7582], ["Zn", "1a", 0.9889, 0.4997, 0.7579], ["Ga", "1a", 0.4897, 0.3446, 1.0029], ["Ga", "1a", 0.985, 0.988, 0.5136], ["S", "1a", 0.3423, 0.9649, 0.5085], ["S", "1a", 0.3533, 0.5069, 0.7746], ["S", "1a", 0.3851, 0.505, 0.2426], ["S", "1a", 0.3914, 0.0132, 0.0056], ["S", "1a", 0.844, 0.3526, 0.9932], ["S", "1a", 0.8522, 0.8549, 0.2726], ["S", "1a", 0.8528, 0.8232, 0.7412], ["S", "1a", 0.8839, 0.3141, 0.5239]], "relaxed_in": "r²SCAN", "starting_structure": "a calculated one from the Materials Project"}, "values": {"mean_charges_e": {"Ag": 0.43, "Cd": 0.95, "Zn": 0.98, "Ga": 1.34, "S": -0.93}, "mean_basin_volumes_Å3": {"Ag": 21.8, "Cd": 19.6, "Zn": 13.3, "Ga": 12.4, "S": 26.5}}, "ground_state": {"method": "r²SCAN", "program": "our DFT code", "energy_above_hull_meV_per_atom": 8, "magnetic_order": "none"}, "run_times": {"this_property": ["Our DFT code, r²SCAN single point with Bader charges (16 atoms, 108 k-points): 16 s on 16 vCPUs (AMD EPYC)."]}}